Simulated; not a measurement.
{"formula": "ZnInGaO4", "space_group": "R3m", "property": "point defect", "of": {"defect": "Mn on Zn's site"}, "method": {"name": "DD-RSH-CAM supercell at one k-point, with the atoms relaxed from where r²SCAN left them after a search in PBEsol, and corrected for its size, with r²SCAN's changes of energy in a larger supercell of 175 atoms", "program": "VASP 6.6.1, with our DFT code for the band gap and the permittivities, and pydefect 0.10.1 for the correction", "known_error": "Only four levels of V to Ni in semiconductors were checked, which were 0.5 eV from measured ones on average and up to 1.2; those tests had no larger supercell and no relaxation in the hybrid. This method failed a later check on 3d metals on a host atom's site, though it would have passed without the cases in Ge. It missed 4 of 13 measured levels, and we allowed at most a fifth. With each missed one put at a band edge, it was off by 27% of the gap on average, and a guess of mid-gap by 28%. That leaves out 32 more, which it hadn't settled or hadn't been run for. Of the 8 in hosts other than Ge it missed 1, and was off by 19%, against that guess's 23%."}, "notes": ["Charges from +3 to −1 were calculated, in a supercell of 63 atoms whose images lie 9.9 Å apart. There, at one mean-value k-point, away from Γ, VASP relaxed 30 defect structures with PBEsol, and then, with r²SCAN, the best at each charge that the defect held. A relaxation stops, often at its first step in the second functional, once it is predicted to gain under 4 meV more in the first or 8 meV in the second, and that gain is counted. One that runs out of steps may have up to 50 meV left. The size correction (after Kumagai and Oba) uses a static permittivity of 9.4 to 13.0 by axis.", "Where Mn has a partly filled d or f shell, its levels are less sure, since its starting structures and spins come from semilocal functionals, and a hybrid too can misplace such a shell.", "Only the nearest neighbours are listed, so longer bonds may be left out.", "In our tests on nine oxides of Zn, Cd or main-group metals, DD-RSH-CAM's gap was always wider than the measured one, by 0.7 eV on average. So this gap may be too wide, and levels may lie nearer one edge or both than is given.", "The remaining notes are on the crystal's structure and ground state.", "The gap of an oxide of Zn, Cd, In or tetravalent Sn in r²SCAN is often half the real one."], "caution": "Some of these results are doubtful; see the notes after them.", "structure": {"cell": {"a": 3.311, "c": 25.764}, "sites": [["Zn", "3a", 0, 0, 0], ["In", "3a", 0, 0, 0.2157], ["Ga", "3a", 0, 0, 0.4316], ["O", "3a", 0, 0, 0.0977], ["O", "3a", 0, 0, 0.3553], ["O", "3a", 0, 0, 0.5074], ["O", "3a", 0, 0, 0.9235]], "relaxed_in": "r²SCAN", "starting_structure": "a calculated one from the Materials Project"}, "values": {"host_band_gap_eV": 4.47, "stable_charges": [3, 2, 1, 0], "transition_levels": [{"charges": "+3/+2", "above_valence_band_eV": 0.45, "below_conduction_band_eV": 4.02}, {"charges": "+2/+1", "above_valence_band_eV": 0.83, "below_conduction_band_eV": 3.64}, {"charges": "+1/0", "above_valence_band_eV": 2.54, "below_conduction_band_eV": 1.93}], "capture_of_a_carrier": {"charge_before": 0, "captures": "hole", "zero_phonon_line_eV": 2.54, "relaxation_energy_eV": 1.53, "mean_phonon_energy_meV": 54, "huang_rhys_factor": 28.5, "classical_barrier_to_nonradiative_capture_eV": 0.17, "emission_peak_if_radiative_eV": 1.01, "emission_width_at_300_K_eV": 0.77}}, "ground_state": {"method": "r²SCAN", "program": "our DFT code", "energy_above_hull_meV_per_atom": 22, "magnetic_order": "none"}, "notes_on_the_results": {"notes": ["VASP then relaxed the perfect cell and four of the defect's structures in DD-RSH-CAM, on the same lattice. The perfect cell's atoms moved by up to 0.02 Å, which gained 0.05 eV, and the defect's structures were given the same moves beforehand. The valence-band top is the perfect cell's highest level, moved by r²SCAN's step from its k-point to the true top. The gap of 4.47 eV is DD-RSH-CAM's by our DFT code on r²SCAN's structure, plus the 0.05 eV by which relaxing widened it at the cell's k-point. DD-RSH-CAM's share of exact exchange falls from 100% at short range to 24% at long range, which is the inverse of the crystal's electronic permittivity, and is half way between at 0.3 Å.", "With r²SCAN, VASP also relaxed the states that are stable or nearly so in a larger supercell, of 175 atoms whose images lie 12.8 Å apart, and corrected them likewise. That changed their energies by −0.17 eV at +3, −0.03 eV at +2, −0.01 eV at +1 and 0.00 eV at 0. DD-RSH-CAM wasn't run in that cell, and its energies at those charges are given the same changes. A still larger cell might move a level by up to as much again, either way.", "As the Fermi level rises through the gap, the defect's charge goes from +3 to +2, then +1, then 0. (+3/+2) lies 0.45 eV above the valence-band top and 4.02 eV below the conduction-band bottom. (+2/+1) lies 0.83 eV above the valence-band top and 3.64 eV below the conduction-band bottom. (+1/0) lies 2.54 eV above the valence-band top and 1.93 eV below the conduction-band bottom. No negative state was found to be stable in the gap.", "Counting from the valence-band top, the study from r²SCAN's energies, in HSE06's gap of 3.0 eV, has (+3/+2) at 0.86 eV; (+2/+1) at 1.24 eV; (+1/0) at 2.54 eV. That puts (+3/+2) 2.15 eV, (+2/+1) 1.77 eV and (+1/0) 0.47 eV below HSE06's conduction-band bottom.", "At a charge of +3, with two unpaired electrons and 71% of the atoms' spin on one Mn, it has 4 O at 1.76 to 1.80 Å, where Zn had 4 O at 2.00 Å. At a charge of +2, with three unpaired electrons and 84% of the atoms' spin on one Mn, it has 5 O at 1.85 to 2.08 Å, where Zn had 4 O at 2.00 Å. At a charge of +1, with four unpaired electrons and 95% of the atoms' spin on one Mn, it has 5 O at 1.90 to 2.05 Å, where Zn had 4 O at 2.00 Å. At a charge of 0, with five unpaired electrons and 97% of the atoms' spin on one Mn, it has 5 O at 2.06 to 2.44 Å, where Zn had 5 O at 1.99 to 2.52 Å.", "The defect's own relaxation in DD-RSH-CAM gained 0.07 eV at +3, 0.04 eV at +2, 0.02 eV at +1 and 0.01 eV at 0.", "At a charge of 0 the defect can capture a hole from the valence-band top, which frees 2.54 eV. The atoms then move, by 2.6 amu^½ Å in mass-weighted distance, and give 1.53 eV to phonons, so the emission peaks at 1.01 eV. Of that relaxation, 0.35 eV is the correction for the cell's size, mostly for the ions' polarisation beyond it. The motion and its forces are only those within the cell. By the forces that set off that motion, the phonons' mean energy is 54 meV, and so the Huang–Rhys factor is 29. That makes the band 0.67 eV wide at half its height in the cold, and 0.77 eV at 300 K. The two states' parabolas cross 0.17 eV up, which is the classical barrier to capture without light. Any error in DD-RSH-CAM's gap passes into these energies. Stiff modes rule the phonons' mean energy, so the Huang–Rhys factor is a lower bound. This isn't the light of a transition within Mn's own d or f shells, which wasn't calculated. This hybrid's light wasn't checked against measurement.", "The functionals r²SCAN, HSE06 and DD-RSH-CAM agree that this defect can turn positive (a donor level), and that it is stable at a charge of +3, +2, +1 and 0. A level counts here however deep it is, and needn't dope the crystal. Of the levels that can be compared, (+1/0) differs most: r²SCAN, HSE06 and DD-RSH-CAM put it 84%, 69% and 57% of the way up their gaps, and differ by 27% of the gap. These results aren't independent: each hybrid starts from r²SCAN's structures and spins and tries no other charge, and r²SCAN takes HSE06's band edges.", "Across a series of dopants on Zn's site in this crystal, r²SCAN, HSE06 and DD-RSH-CAM mostly agree on the trend of the levels that all three give as values. Among 15 dopants, 74 pairs of those levels have the same charges and lie at least 5% of the gap apart in some functional, and all three put 62 of these pairs in the same order. That leaves out any level that one of them doesn't settle, on which they may agree less. On whether a dopant can turn positive, negative, both or neither anywhere in the gap, they agree for 13 of the 15 whose stable charges all three give."]}, "run_times": {"this_property": ["Our DFT code, r²SCAN DFPT permittivity and Born charges with their ground state (7 atoms, 256 k-points, further k-points of its own for the field's response): 12 s on 16 vCPUs (AMD EPYC).", "Our DFT code, RPA@r²SCAN dielectric matrix at one q-point with its ground state (7 atoms, 16 k-points, 732 empty bands, 150 eV screening cutoff): 9 s on 4 vCPUs (AMD EPYC).", "Our DFT code, DD-RSH-CAM single point (7 atoms, 121 k-points): 15 s on 16 vCPUs (AMD EPYC).", "Our DFT code, DD-RSH-CAM's screened stand-in single point with band energies (7 atoms, 121 k-points, bands at 3 k-points): 36 s on 16 vCPUs (AMD EPYC).", "Our DFT code, r²SCAN single point (7 atoms, 121 k-points): 4 s on 4 vCPUs (AMD EPYC).", "Our DFT code, HSE06 single point with band energies (7 atoms, 121 k-points, bands at 3 k-points): 31 s on 16 vCPUs (AMD EPYC).", "Our DFT code, r²SCAN single point with band energies (7 atoms, 432 k-points, bands at 4 k-points): 5 s on 4 vCPUs (AMD EPYC).", "Our DFT code, r²SCAN DFPT Γ-point phonons, permittivity and Born charges with their ground state (7 atoms, 256 k-points, further k-points of its own for the field's response): 15 s on 16 vCPUs (AMD EPYC).", "pydefect, finite-size charge corrections, 37 runs: 2 to 4 s each on 4 vCPUs, summing to 81 s.", "Its runs, timed or not, include those on the perfect crystal, and the semilocal search for the defect's structures."]}}